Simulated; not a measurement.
{"formula": "Sr2Pd4SnAs3", "space_group": "P-4m2", "property": "relaxed structure and formation energy", "method": {"name": "r²SCAN", "program": "dft", "known_error": "On compounds other than oxides and halides in our tests, it missed measured formation enthalpies by 0.06 eV per atom and volumes by 1.6% on average. Its competing phases and elements may have used any of our builds. Put on one zero, their energies agreed within 0.13 meV per atom in nine of ten, but about one magnetic run in fifty ended in another state."}, "notes": ["A learned potential took the relaxation's first steps, and DFT finished it. No distortion of lower symmetry was looked for, except any that an order of spins or orbitals brings, so the crystal may be unstable against one.", "The values with spin–orbit coupling rest on a further run, with no atom moved. All the others leave it out.", "The hull is built from a list of measured and predicted phases of these elements, in the same method. Most of those were relaxed by a learned potential and then loosely by DFT, which in a few left the potential's cell as it was.", "In our tests the cohesive energies of 22 transition metals missed by 0.4 eV per atom on average, and a compound carries its elements' errors in proportion.", "The states at the Fermi level are averaged over about 0.1 eV.", "A label such as Pd1 counts that element's sites, in the structure's order.", "Our list of phases has no other structure of this formula, so none was compared.", "r²SCAN puts grey tin, the reference for Sn, about 0.1 eV per atom too far below white tin, the metal (against the real difference in Mehl et al., arXiv:2010.07168). So a metal's formation energy can be about 0.1 eV too high for each Sn atom, as our fit to measured intermetallics also finds, with a wide scatter. That changes its energy above the hull only where elemental Sn is a competing phase."], "values": {"formation_energy_eV_per_atom": -0.797, "energy_above_hull_meV_per_atom": 64, "cohesive_energy_eV_per_atom": 3.98, "band_gap_eV": 0.0, "states_at_fermi_level_per_eV_per_atom": 0.56, "unenhanced_sommerfeld_coefficient_mJ_per_K2_per_mol_of_atoms": 1.33, "density_g_per_cm3": 7.58, "volume_Å3_per_atom": 20.69, "magnetic_order": "none", "formation_energy_with_spin_orbit_eV_per_atom": -0.794, "band_gap_with_spin_orbit_eV": 0.0, "states_at_fermi_level_with_spin_orbit_per_eV_per_atom": 0.56, "dimensions_of_bonding": 3, "is_polar": false, "nearest_neighbours_Å": {"Pd–As": 2.49, "Pd–Sn": 2.66, "Sr–As": 3.34}, "neighbours": {"Sr": "6 As (4 at 3.34 and 2 at 3.55 Å), 8 Pd (4 at 3.35 and 4 at 3.38 Å) and 2 Sn at 3.55 Å [1 more As at 3.85 Å]", "Pd1 and Pd2": "4 As at 2.58 Å and 4 Pd at 3.12 Å [PdAs₄ tetrahedron, angles 105 to 118°]", "Pd3": "3 As (1 at 2.49 and 2 at 2.66 Å) and 2 Sn at 2.66 Å [PdAs₃, flat, with angles of 112 and 124°]", "Sn": "4 Pd at 2.66 Å, 4 As at 3.12 Å and 4 Sr at 3.55 Å", "As1": "4 Pd at 2.66 Å, 4 Sn at 3.12 Å and 4 Sr at 3.55 Å [distorted AsPd₄Sn₄Sr₄ cuboctahedron]", "As2": "5 Pd (1 at 2.49 and 4 at 2.58 Å) and 4 Sr at 3.34 Å"}, "lowest_mixture_of_other_formulas": [{"formula": "Sr2Pd3As3", "space_group": "Immm", "share_of_atoms": 0.8, "formation_energy_eV_per_atom": -0.951, "structure_is_by_analogy": true}, {"formula": "PdSn", "space_group": "Pnma", "share_of_atoms": 0.2, "formation_energy_eV_per_atom": -0.503, "structure_is_from": "the Materials Project"}], "energy_above_that_mixture_meV_per_atom": 64}, "structure": {"cell": {"a": 4.417, "c": 10.603}, "sites": [["Sr", "2g", 0, 0.5, 0.2376], ["Pd", "1a", 0, 0, 0], ["Pd", "1b", 0.5, 0.5, 0], ["Pd", "2g", 0, 0.5, 0.6398], ["Sn", "1c", 0.5, 0.5, 0.5], ["As", "1d", 0, 0, 0.5], ["As", "2g", 0, 0.5, 0.8749]], "relaxed_in": "r²SCAN", "before_relaxation": {"source": "a calculated one from the Alexandria database", "space_group": "P-4m2", "cell": {"a": 4.449, "c": 10.695}, "sites": [["Sr", "2g", 0, 0.5, 0.2373], ["Pd", "1a", 0, 0, 0], ["Pd", "1b", 0.5, 0.5, 0], ["Pd", "2g", 0, 0.5, 0.6408], ["Sn", "1c", 0.5, 0.5, 0.5], ["As", "1d", 0, 0, 0.5], ["As", "2g", 0, 0.5, 0.8748]]}}, "notes_on_the_results": {"notes": ["Through its 6 As, Sr shares faces with 2 Sr, edges with 2 Sr, 9 Pd and 2 Sn, and corners with 8 Sr (Sr–As–Sr 128 to 138°), 10 Pd and 4 Sn. Through their 4 As, Pd1 and Pd2 each share edges with 4 Sr and 4 Pd, and corners with 8 Sr and 8 Pd (Pd–As–Pd 118 to 121°). Through its 3 As, Pd3 shares edges with 5 Sr and 2 Sn, and corners with 2 Sr, 10 Pd (Pd–As–Pd 108 to 121°) and 4 Sn. Through its 4 As, Sn shares edges with 4 Sr, 4 Pd and 4 Sn, and corners with 8 Sr, 8 Pd and 4 Sn (Sn–As–Sn 180°).", "The formation energy is relative to fcc Sr (ferromagnetic in r²SCAN, unlike the real metal; the moments lower that metal by about 8 meV per Sr atom), fcc Pd (ferromagnetic in r²SCAN, unlike the real metal; the moments lower that metal by about 10 meV per Pd atom), grey Sn and black As (not its usual form).", "No lower state came from starting with parallel or opposed spins."]}, "run_times": {"relaxation_and_ground_state": ["The learned potential PET-MAD, first guess at the structure, which DFT may not use (10 atoms): 13 s on 4 vCPUs (AMD EPYC).", "r²SCAN single point, 9 runs (10 atoms): from 13 s (192 k-points, light settings) to 29 s (432 k-points) on 4 vCPUs, summing to 3.1 min.", "r²SCAN single point, 3 runs (20 atoms, spin-polarised, light settings): from 23 s (98 k-points) to 46 s (128 k-points) on 16 vCPUs (AMD EPYC), summing to 96 s.", "r²SCAN relaxation (10 atoms, 196 k-points, 4 steps): 11 s on 16 vCPUs (AMD EPYC).", "r²SCAN single point with band energies (10 atoms, 256 k-points, bands at 121 k-points): 18 s on 16 vCPUs (AMD EPYC).", "r²SCAN single point with density of states (10 atoms, 147 k-points, 1,176-point k-mesh for the density of states): 19 s on 16 vCPUs (AMD EPYC).", "r²SCAN+SOC single point with density of states (10 atoms, 147 k-points, 1,176-point k-mesh for the density of states): 47 s on 16 vCPUs (AMD EPYC).", "Together these used 64 vCPU-minutes."]}}